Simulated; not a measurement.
{"formula": "NaZrBr4", "space_group": "P2/m", "property": "effective masses", "method": {"name": "r²SCAN+rVV10 without spin–orbit coupling or phonons, as the bare bands' conductivity masses, averaged over each edge's carriers at 300 K", "program": "The DFT code and BoltzTraP2 26.3.1", "known_error": "We have no test on magnets, whose masses depend strongly on the functional."}, "notes": ["The layers lie in the bc plane.", "A carrier's mass is the harmonic mean over directions.", "The distance to the next band is the least at one k-point, among the states within 0.1 eV of the edge.", "The moments are held in their order, which a real crystal may have lost at 300 K. Another order, even of nearly the same energy, can halve or double a heavy mass.", "Values are capped at 50 mₑ. A heavier mass is only rough, and the interpolation's noise can make it far too light.", "The remaining notes are on the crystal's structure and ground state.", "Without a U, the gap in r²SCAN+rVV10 of a compound with moments on an open d shell can be several times too narrow.", "r²SCAN+rVV10 can choose the wrong magnetic order, or give one to a crystal that really has none."], "caution": "Some of these results are doubtful; see the notes after them.", "structure": {"cell": {"a": 6.388, "b": 3.783, "c": 7.202, "beta": 92.98}, "sites": [["Na", "1a", 0, 0, 0], ["Zr", "1f", 0, 0.5, 0.5], ["Br", "2m", 0.2533, 0, 0.3474], ["Br", "2n", 0.2493, 0.5, 0.8052]], "relaxed_in": "r²SCAN+rVV10", "starting_structure": "a calculated one from the Alexandria database"}, "values": {"electron_mass_mₑ": 3.0, "electron_masses_by_direction_mₑ": {"at 3° from c": 1.7, "along b": 2.7, "at 3° from the normal to the bc plane": 16}, "electron_mass_within_layers_mₑ": 2.1, "electron_density_of_states_mass_mₑ": 4.2, "effective_density_of_conduction_states_at_300_K_per_cm3": 2.1e+20, "distance_to_the_next_conduction_band_of_its_spin_eV": 0.03, "hole_mass_mₑ": 1.3, "hole_masses_by_direction_mₑ": {"along b": 0.43, "along a": 28, "normal to the ab plane": "over 50"}, "hole_mass_within_layers_mₑ": 0.86, "hole_density_of_states_mass_mₑ": 6.2, "effective_density_of_valence_states_at_300_K_per_cm3": 3.9e+20, "distance_to_the_next_valence_band_of_its_spin_eV": "over 3"}, "ground_state": {"method": "r²SCAN+rVV10", "program": "dft", "energy_above_hull_meV_per_atom": 59, "magnetic_order": "antiferromagnetic"}, "notes_on_the_results": {"notes": ["Holes: 0.43 mₑ along b, 27.5 along a and 3900 normal to the ab plane, with a harmonic mean of 1.27. Within the layers the mass runs from 0.43 mₑ along b to 2700 along c, with a harmonic mean of 0.86, or 0.85 with the heavier counted as 50. Their density-of-states mass, with all bands and valleys, is 6.18 mₑ. At the edge's own wavevector, the next band of its spin lies 3.31 eV lower. Among the states within 0.1 eV of the edge, that vertical distance falls to about 3.08 eV.", "The gap of these bands, 0.43 eV, is well under HSE06's, 1.29, so their edges may be other states than the real ones, or have other shapes.", "The magnetic cell is twice as large as the crystal's primitive cell. That folds the bands, so the next band can be the same one, brought from another wavevector."]}, "run_times": {"this_property": ["r²SCAN+rVV10 single point with band energies, 7 runs (12 atoms, 120 k-points, spin-polarised): from 12 s (bands at 1 k-point) to 55 s (bands at 267 k-points) on 16 vCPUs (Intel Xeon), summing to 4.0 min.", "BoltzTraP2, band interpolation and Boltzmann transport (12 atoms, 8 bands, 834 irreducible k-points): 24 s on 4 vCPUs (Intel Xeon).", "Together these used 66 vCPU-minutes."]}}